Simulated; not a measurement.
{"formula": "CaFeAl3", "space_group": "Pm-3m", "property": "magnetic ground state among collinear orders", "method": {"name": "r²SCAN", "program": "dft", "known_error": "On metals of V to Ni other than oxides and halides in our tests, it told rightly whether a magnet has a net moment or is an antiferromagnet in 82 of 96, made strong magnets' net moments 14% too large on average, and gave moments to 13 of 22 that have no magnetic order. Its competing phases and elements may have used any of our builds. Put on one zero, their energies agreed within 0.13 meV per atom in nine of ten, but about one magnetic run in fifty ended in another state."}, "notes": ["The moments are spins alone, and a site's is that within a sphere whose radius is about 0.4 of its atom's shortest bond.", "The polarisation is averaged over about 0.1 eV.", "Moments that are too large can reverse the polarisation's sign, as they do in iron.", "r²SCAN puts the magnetic metals Cr, Fe and Co too low in energy beside many of their compounds, so one that has been made can seem unstable, most of all where that element is among its competing phases.", "In our tests r²SCAN made most magnetic metals' net moments too large, a few by over half. A weak moment can be several times too large, and even a large one may not be real."], "caution": "Some of these results are doubtful; see the notes after them.", "structure": {"cell": {"a": 4.549}, "sites": [["Ca", "1a", 0, 0, 0], ["Fe", "1b", 0.5, 0.5, 0.5], ["Al", "3c", 0, 0.5, 0.5]], "relaxed_in": "r²SCAN", "starting_structure": "a calculated one from the Alexandria database"}, "values": {"magnetic_order": "ferromagnetic", "kind_of_order_is_decided_in_this_method": true, "net_moment_μB_per_formula_unit": 0.98, "magnetisation_T": 0.12, "site_moments_μB": {"Ca": 0.08, "Fe": 0.98}, "spin_polarisation_at_fermi_level_percent": 75, "list_of_orders": [{"order": "parallel spins", "energy_meV_per_magnetic_atom": 0}, {"order": "spins opposed in 1/6 of the Fe–Fe pairs at 4.55 Å", "energy_meV_per_magnetic_atom": 53}, {"order": "spins opposed in 1/3 of the Fe–Fe pairs at 4.55 Å", "energy_meV_per_magnetic_atom": 104}, {"order": "spins opposed in 2/3 of the Fe–Fe pairs at 4.55 Å", "energy_meV_per_magnetic_atom": 113}, {"order": "spins opposed in all of the Fe–Fe pairs at 4.55 Å", "energy_meV_per_magnetic_atom": 118}]}, "ground_state": {"method": "r²SCAN", "program": "dft", "energy_above_hull_meV_per_atom": 140}, "notes_on_the_results": {"notes": ["By their coarse meshes of k-points, the list's energies can be several meV off.", "This is the lowest state found from ten collinear starts. The list's distances and energies, per Fe, are from rougher runs with fewer k-points, on the structure relaxed from parallel spins. With the two compared states relaxed and with the full k-points, the best other state of short period (spins opposed in 1/3 of the pairs at 4.55 Å) lies 102 meV per Fe higher. An order that turns over less often, as with two layers up and two down, or unevenly, as with one spin in four, lies closer to parallel spins, at +41 meV per Fe with the full k-points, but isn't counted as the best other state. The list leaves out the state without moments, which lies at +145."]}}